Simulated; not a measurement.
{"formula": "MgIr2Ga", "space_group": "P4/mmm", "property": "orbital make-up of the electronic states", "method": {"name": "r²SCAN, with Löwdin's projections of the states", "program": "our DFT code", "known_error": "In our tests on 61 crystals, our DFT code and VASP agreed within 0.05 eV on a centre and 1 point on a share nine times in ten, but another choice of orbitals often changes a share by 10 to 60% of itself, and typically moves a centre by 0.1 eV, or by 0.3 for an early metal's d and 0.7 for a metal's p."}, "notes": ["Our DFT code projects the states on free atoms' orbitals, made orthogonal by Löwdin's method, and our own script averages over energy, so counts and shares are approximate.", "A shell's centre is the mean energy of the middle 80% of its filled states, over all its element's atoms, and its marks are the means around their 10% and 90% points. Its count includes its share of the bonds, so a formally empty shell has one too.", "Energies are from the Fermi level, and states are counted down to −12 eV, or −17 for Ga 4s and Ga 4p. A shell may have gaps between its marks, so its centre is a mean and needn't be a level. Weight in a distant band can pull a mark far out, and the centre too.", "Densities of states are of both spins, and are converged to about 5%, except beside narrow peaks and in dips. Those at the Fermi level are averaged over about 0.1 eV, so beside a steep edge they take in its tail.", "The rest of the states lies in shells that aren't named, such as most elements' outer s, or in no orbital, as between the atoms. Most metals' empty p shells aren't projected on, so their neighbours' counts and shares take in part of that weight.", "These states are calculated without spin–orbit coupling, which would split Ir 5d."], "values": {"filled_shells": {"Ir 5d": {"electrons_per_atom": 8.3, "centre_eV": -2.5, "lower_mark_eV": -4.8, "upper_mark_eV": -0.8}, "Ga 4s": {"electrons_per_atom": 1.1, "centre_eV": -7.72, "lower_mark_eV": -10.3, "upper_mark_eV": -3.6}, "Ga 4p": {"electrons_per_atom": 2.3, "centre_eV": -4.45, "lower_mark_eV": -8.2, "upper_mark_eV": -1.1}}, "states_at_the_fermi_level_per_eV_per_atom": 0.22, "mean_states_per_eV_per_atom_in_ranges_from_the_fermi_level": {"−1.5 to 0 eV": 0.96, "−0.3 to 0 eV": 0.25, "0 to 0.3 eV": 0.21, "0 to 1.5 eV": 0.17}, "shares_at_the_fermi_level_percent": {"Ir 5d": 62, "Ga 4p": 16, "Ga 4s": 1, "the rest": 20}, "states_at_the_fermi_level_per_eV_per_atom_of_its_element": {"Ir 5d": 0.27, "Ga 4s": 0.013, "Ga 4p": 0.14}}, "structure": {"cell": {"a": 3.046, "c": 6.124}, "sites": [["Mg", "1a", 0, 0, 0], ["Ir", "2h", 0.5, 0.5, 0.2636], ["Ga", "1b", 0, 0, 0.5]], "relaxed_in": "r²SCAN", "starting_structure": "a calculated one from the Open Quantum Materials Database"}, "ground_state": {"method": "r²SCAN", "program": "our DFT code", "energy_above_hull_meV_per_atom": 8, "magnetic_order": "none"}, "notes_on_the_results": {"notes": ["Within 1.5 eV of the Fermi level the density of states, per eV and atom and averaged over about 0.1 eV, is highest (1.52) at −1.35 eV. It stays above half of that from −2.73 to −0.48 eV, which reaches beyond those 1.5 eV. Within 1.5 eV of the Fermi level it is lowest (0.11) at +1.05 eV.", "The remaining notes are on the crystal's structure and ground state.", "The crystal lies 8 meV per atom above another structure of this formula, one from the Materials Project in space group Fm-3m."]}, "run_times": {"this_property": ["Our DFT code, r²SCAN single point with density of states (4 atoms, 864 k-points, 5,324-point k-mesh for the density of states): 18 s on 4 vCPUs (AMD EPYC)."]}}